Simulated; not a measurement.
{"series": "Ions by the loss of Cl from BCl₃₋ₙBrₙ, in the gas", "what_changes": "the number of Cl ligands that Br replaces, n", "about": "These values are gathered from the members' own records, and the series may have further members that aren't given here. A pair of members is compared in the methods that have both. The methods disagree on it if two put it in opposite orders, each by more than any stated margin, and it's otherwise too close to tell if one is within that margin. Signs are counted likewise. A percentage is null where the mean size is within the margin. Agreement between methods doesn't show that they're right.", "quantities": [{"quantity": "the threshold at 0 K of dissociative attachment, with the electron on what is lost, in eV", "methods_and_checks": ["A threshold is the least energy that an electron has to bring for the parts at rest, with no barrier or resonance calculated, and a negative one means that the step gives out energy. Single points in PySCF, in a triple-zeta basis with diffuse functions (quadruple zeta for CCSD(T)), on ωB97X-D3(BJ) structures, with a shared spin–orbit shift and, unless the value is vertical, zero-point energy. A member may never have been made. Each ion has the lowest form that any start reached. Other isomers weren't searched for, and may lie lower. Thresholds of attachment aren't checked against measurements."], "members": [{"member": "e⁻ + BCl3 → BCl2 + Cl⁻", "ωB97M-V": 1.58, "PBE0-D3(BJ)": 1.49, "r²SCAN-D4": 1.37, "B2GP-PLYP-D3(BJ)": 1.5, "CCSD(T)": 1.52}, {"member": "e⁻ + BCl2Br → BClBr + Cl⁻", "ωB97M-V": 1.56, "PBE0-D3(BJ)": 1.47, "r²SCAN-D4": 1.34, "B2GP-PLYP-D3(BJ)": 1.47, "CCSD(T)": 1.49}, {"member": "e⁻ + BClBr2 → BBr2 + Cl⁻", "ωB97M-V": 1.54, "PBE0-D3(BJ)": 1.45, "r²SCAN-D4": 1.32, "B2GP-PLYP-D3(BJ)": 1.46, "CCSD(T)": 1.46}], "agreement": {"margin": 0.05, "all methods": {"on_each_member's_sign": {"agree": 3, "disagree": 0}, "on_each_pair's_order": {"agree": 0, "disagree": 0, "too_close_to_tell": 3}}, "PBE0-D3(BJ) against ωB97M-V": {"on_each_member's_sign": {"agree": 3, "disagree": 0}, "on_each_pair's_order": {"agree": 0, "disagree": 0, "too_close_to_tell": 3}, "mean_difference": -0.09, "mean_absolute_difference_as_percent_of_the_mean_size": 5.8, "mean_absolute_difference_in_changes_between_members_as_percent_of_their_mean_size": null}, "r²SCAN-D4 against ωB97M-V": {"on_each_member's_sign": {"agree": 3, "disagree": 0}, "on_each_pair's_order": {"agree": 0, "disagree": 0, "too_close_to_tell": 3}, "mean_difference": -0.217, "mean_absolute_difference_as_percent_of_the_mean_size": 13.9, "mean_absolute_difference_in_changes_between_members_as_percent_of_their_mean_size": null}, "B2GP-PLYP-D3(BJ) against ωB97M-V": {"on_each_member's_sign": {"agree": 3, "disagree": 0}, "on_each_pair's_order": {"agree": 0, "disagree": 0, "too_close_to_tell": 3}, "mean_difference": -0.0833, "mean_absolute_difference_as_percent_of_the_mean_size": 5.3, "mean_absolute_difference_in_changes_between_members_as_percent_of_their_mean_size": null}, "CCSD(T) against ωB97M-V": {"on_each_member's_sign": {"agree": 3, "disagree": 0}, "on_each_pair's_order": {"agree": 0, "disagree": 0, "too_close_to_tell": 3}, "mean_difference": -0.07, "mean_absolute_difference_as_percent_of_the_mean_size": 4.5, "mean_absolute_difference_in_changes_between_members_as_percent_of_their_mean_size": null}}}, {"quantity": "the threshold at 0 K of dissociative ionisation, in eV", "methods_and_checks": ["A threshold is the least energy that an electron has to bring for the parts at rest, with no barrier or resonance calculated, and a negative one means that the step gives out energy. Single points in PySCF, in a triple-zeta basis with diffuse functions (quadruple zeta for CCSD(T)), on ωB97X-D3(BJ) structures, with a shared spin–orbit shift and, unless the value is vertical, zero-point energy. A member may never have been made. Each ion has the lowest form that any start reached. Other isomers weren't searched for, and may lie lower. The check that follows covers only the members that are marked as within it. On 16 measured thresholds of dissociative ionisation (of halomethanes, three hydrides and three carbonyls), ωB97M-V is off by a mean of 0.25 eV (2.1%), which passes the limit of 3% that was set beforehand, as do its trends."], "members": [{"member": "e⁻ + BCl3 → BCl2⁺ + Cl + 2 e⁻", "ωB97M-V": 12.37, "PBE0-D3(BJ)": 12.46, "r²SCAN-D4": 12.42, "B2GP-PLYP-D3(BJ)": 12.31, "CCSD(T)": 12.39}, {"member": "e⁻ + BCl2Br → BClBr⁺ + Cl + 2 e⁻", "ωB97M-V": 12.25, "PBE0-D3(BJ)": 12.31, "r²SCAN-D4": 12.27, "B2GP-PLYP-D3(BJ)": 12.16, "CCSD(T)": 12.24}, {"member": "e⁻ + BClBr2 → BBr2⁺ + Cl + 2 e⁻", "ωB97M-V": 12.14, "PBE0-D3(BJ)": 12.18, "r²SCAN-D4": 12.14, "B2GP-PLYP-D3(BJ)": 12.03, "CCSD(T)": 12.11}], "agreement": {"margin": 0.05, "all methods": {"on_each_member's_sign": {"agree": 3, "disagree": 0}, "on_each_pair's_order": {"agree": 3, "disagree": 0}}, "PBE0-D3(BJ) against ωB97M-V": {"on_each_member's_sign": {"agree": 3, "disagree": 0}, "on_each_pair's_order": {"agree": 3, "disagree": 0}, "mean_difference": 0.0633, "mean_absolute_difference_as_percent_of_the_mean_size": 0.5, "mean_absolute_difference_in_changes_between_members_as_percent_of_their_mean_size": 21.7}, "r²SCAN-D4 against ωB97M-V": {"on_each_member's_sign": {"agree": 3, "disagree": 0}, "on_each_pair's_order": {"agree": 3, "disagree": 0}, "mean_difference": 0.0233, "mean_absolute_difference_as_percent_of_the_mean_size": 0.2, "mean_absolute_difference_in_changes_between_members_as_percent_of_their_mean_size": 21.7}, "B2GP-PLYP-D3(BJ) against ωB97M-V": {"on_each_member's_sign": {"agree": 3, "disagree": 0}, "on_each_pair's_order": {"agree": 3, "disagree": 0}, "mean_difference": -0.0867, "mean_absolute_difference_as_percent_of_the_mean_size": 0.7, "mean_absolute_difference_in_changes_between_members_as_percent_of_their_mean_size": 21.7}, "CCSD(T) against ωB97M-V": {"on_each_member's_sign": {"agree": 3, "disagree": 0}, "on_each_pair's_order": {"agree": 3, "disagree": 0}, "mean_difference": -0.00667, "mean_absolute_difference_as_percent_of_the_mean_size": 0.2, "mean_absolute_difference_in_changes_between_members_as_percent_of_their_mean_size": 21.7}}}, {"quantity": "the threshold at 0 K of dissociative attachment, with the electron on what remains, in eV", "methods_and_checks": ["A threshold is the least energy that an electron has to bring for the parts at rest, with no barrier or resonance calculated, and a negative one means that the step gives out energy. Single points in PySCF, in a triple-zeta basis with diffuse functions (quadruple zeta for CCSD(T)), on ωB97X-D3(BJ) structures, with a shared spin–orbit shift and, unless the value is vertical, zero-point energy. A member may never have been made. Each ion has the lowest form that any start reached. Other isomers weren't searched for, and may lie lower. Thresholds of attachment aren't checked against measurements."], "members": [{"member": "e⁻ + BCl3 → BCl2⁻ + Cl", "ωB97M-V": 3.74, "PBE0-D3(BJ)": 3.85, "r²SCAN-D4": 3.85, "B2GP-PLYP-D3(BJ)": 3.78, "CCSD(T)": 3.61}, {"member": "e⁻ + BCl2Br → BClBr⁻ + Cl", "ωB97M-V": 3.57, "PBE0-D3(BJ)": 3.67, "r²SCAN-D4": 3.66, "B2GP-PLYP-D3(BJ)": 3.61, "CCSD(T)": 3.42}, {"member": "e⁻ + BClBr2 → BBr2⁻ + Cl", "ωB97M-V": 3.43, "PBE0-D3(BJ)": 3.52, "r²SCAN-D4": 3.5, "B2GP-PLYP-D3(BJ)": 3.47, "CCSD(T)": 3.27}], "agreement": {"margin": 0.05, "all methods": {"on_each_member's_sign": {"agree": 3, "disagree": 0}, "on_each_pair's_order": {"agree": 3, "disagree": 0}}, "PBE0-D3(BJ) against ωB97M-V": {"on_each_member's_sign": {"agree": 3, "disagree": 0}, "on_each_pair's_order": {"agree": 3, "disagree": 0}, "mean_difference": 0.1, "mean_absolute_difference_as_percent_of_the_mean_size": 2.8, "mean_absolute_difference_in_changes_between_members_as_percent_of_their_mean_size": 6.5}, "r²SCAN-D4 against ωB97M-V": {"on_each_member's_sign": {"agree": 3, "disagree": 0}, "on_each_pair's_order": {"agree": 3, "disagree": 0}, "mean_difference": 0.09, "mean_absolute_difference_as_percent_of_the_mean_size": 2.5, "mean_absolute_difference_in_changes_between_members_as_percent_of_their_mean_size": 12.9}, "B2GP-PLYP-D3(BJ) against ωB97M-V": {"on_each_member's_sign": {"agree": 3, "disagree": 0}, "on_each_pair's_order": {"agree": 3, "disagree": 0}, "mean_difference": 0.04, "mean_absolute_difference_as_percent_of_the_mean_size": 1.1, "mean_absolute_difference_in_changes_between_members_as_percent_of_their_mean_size": 0.0}, "CCSD(T) against ωB97M-V": {"on_each_member's_sign": {"agree": 3, "disagree": 0}, "on_each_pair's_order": {"agree": 3, "disagree": 0}, "mean_difference": -0.147, "mean_absolute_difference_as_percent_of_the_mean_size": 4.1, "mean_absolute_difference_in_changes_between_members_as_percent_of_their_mean_size": 9.7}}}]}